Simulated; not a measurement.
{"formula": "Cu2CdSiTeSe3", "space_group": "Cm", "property": "large polarons", "method": {"name": "r²SCAN, by Fröhlich's model and Feynman's solution of it, from the band masses, the Born charges and the vibrations at Γ", "program": "dft", "known_error": "In our tests on six simple semiconductors and halides, the electrons' coupling lay within 20% of the value that follows from measurements in five (listed by Devreese, arXiv:cond-mat/0004497) and was half of it in CuCl (whose measured phonon we took from memory), and holes, edges of d or f bands and compounds of Pb, Bi or Po weren't tested."}, "notes": ["Spin–orbit coupling is left out. Where an edge is made of the levels of Te or Se, other than s levels, it can change that carrier's mass severalfold, and the other values change with the mass.", "Masses are in electron masses, at the polar phonons' energy from each band edge, and α is the Fröhlich coupling. The model leaves out short-range forces, which can trap a carrier whatever its α.", "Here k is in the reciprocal vectors of the cell that is given.", "The remaining notes are on the crystal's structure and ground state.", "r²SCAN puts Cu's and Ag's filled d levels too high, so such a compound's gap is typically 0.6 to 1.1 eV too narrow, and can close."], "caution": "Some of these results are doubtful; see the notes after them.", "values": {"electron_frohlich_coupling": 0.202, "electron_polaron_binding_meV": 4.7, "electron_polaron_mass_m_e": 0.11, "hole_frohlich_coupling": 0.471, "hole_polaron_binding_meV": 11, "hole_polaron_mass_m_e": 0.66, "mean_longitudinal_polar_phonon_meV": 23}, "structure": {"cell": {"a": 8.287, "b": 8.237, "c": 6.878, "beta": 126.03}, "sites": [["Cu", "4b", 0, 0.2373, 0], ["Cd", "2a", 0.4943, 0, 0.4776], ["Si", "2a", 0.9767, 0, 0.4798], ["Te", "2a", 0.3524, 0, 0.7599], ["Se", "2a", 0.8913, 0, 0.7448], ["Se", "4b", 0.3576, 0.2779, 0.2237]], "relaxed_in": "r²SCAN", "starting_structure": "a calculated one from the Open Quantum Materials Database"}, "ground_state": {"method": "r²SCAN", "program": "dft", "energy_above_hull_meV_per_atom": 21, "magnetic_order": "none"}, "notes_on_the_results": {"notes": ["ε∞ is 9.11 and ε₀ is 11.7, and 1/ε∞ − 1/ε₀, as a mean over directions, is 0.0243. The longitudinal polar modes that screen most lie between 12 and 49 meV. One mean stands for them only roughly.", "Electrons, at Γ: the conductivity mass is 0.11, and α uses ⟨√m⟩² = 0.11. Summed over the polar modes, α is 0.20, and with a mean phonon of 23 meV the length √(ħ/2mω) is 39.4 Å. The polaron is bound by 4.7 meV, and its mass is 0.11.", "Holes, at Γ: the conductivity mass is 0.59, and α uses ⟨√m⟩² = 0.60, over 2 bands. Summed over the polar modes, α is 0.47, and with a mean phonon of 23 meV the length √(ħ/2mω) is 16.6 Å. The polaron is bound by 11.0 meV, and its mass is 0.66. With the band's anisotropy, the coupling adds to the polaron's mass, to first order, as α = 0.61 would in a round band. By direction and band, the masses run from about 0.089 to 3.1 or more, so one mass stands for them only roughly. Another valley at the zone-boundary point k = (1, 0, −0.5), 0.14 eV further from the gap, is left out.", "Each band within 0.12 eV of an edge is calculated out to 0.4 Å⁻¹ from it, and interpolated smoothly between the calculated directions. The conductivity mass is from the carriers' mean squared speed in those bands, by Boltzmann's weights. Their kT is set to two fifths of the phonons' energy, so that a parabolic band's current would be carried at that energy.", "For the coupling and the range of masses, a band is taken as a parabola in each direction, which understates α and the polaron's mass where it flattens further out. Where it doesn't reach the phonons' energy, the parabola is fitted where it comes nearest to that, and is rough. In the coupling, a split-off band counts by its Boltzmann factor at 300 K, or is left out if it's over 0.04 eV away and flat in some direction. A polaron's mass is the conductivity mass times the factor that Feynman's whole solution gives for the ellipsoid that best fits its band.", "With so narrow a calculated gap, ε∞ and a light band's mass can be far off, and the polarons' values with them."]}, "run_times": {"this_property": ["r²SCAN DFPT Γ-point phonons, permittivity and Born charges with their ground state (8 atoms, 200 k-points, further k-points of its own for the field's response): 3.0 min on 16 vCPUs (AMD EPYC).", "r²SCAN single point with band energies, 32 runs (8 atoms, 128 k-points): from 19 s (bands at 16 k-points) to 2.5 min (bands at 15 k-points) on 4 vCPUs, summing to 20 min.", "Together these used 2.2 vCPU-hours."]}}